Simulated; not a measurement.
{"material": "RuSb on H-terminated diamond(111)", "family": "contacts to diamond", "design": {"semiconductor": "diamond", "face": "(111)", "contact": "RuSb", "termination": "H"}, "name": "RuSb on H-terminated diamond(111)", "semiconductor": "diamond", "semiconductor_face": "(111)", "contact": "RuSb", "contact_structure": "relaxed from COD 9009912", "contact_space_group": "Pnma", "spin": "none, so any magnetic order is left out", "terminating_element": "H", "segregated_element": null, "method": "Periodic cells of alternating semiconductor and contact, each with two interfaces and its own orientation of the contact, which takes the strain. The learned potential PET-MAD chose each cell's endings and arrangement. Our DFT code then relaxed all but the semiconductor's middle in r²SCAN (PAW, 480 eV). A barrier joins r²SCAN's Fermi level to the bulk's HSE06 band edges through the electrostatic potential in that middle, with spin–orbit coupling in the valence edge. It and the interface energy are means of the cell's two interfaces. The interface energy is against the bulk semiconductor and the strained contact, whose strain energy is the learned potential's, at the chemical potentials given, which are in the middle of any range that is left free, and against the pure element for any added atoms. That with no reservoir has each cell at the potentials that favour it least, of those that the two crystals allow. A relaxation has settled once its forces are under 0.12 eV/Å and the next step promises under 0.03 eV, or once they are under 0.35 eV/Å and two steps have gained under 0.03 eV.", "check_against_measurements": {"summary": "This method failed its comparison with measurements on such contacts. Against published hole barriers of 38 contacts on bare or terminated diamond, it was 0.62 eV off (root mean square), and 0.31 eV too high on average. The difference between two contacts or terminations was 0.66 eV off, which ties with the 0.67 eV of predicting none. Compounds and interface energies are unchecked. That comparison came before terminated faces were made to keep their order, and a rerun of most of those cases was no better. The calculated gap is 5.30 eV, against a measured 5.47 (as quoted by Baumann and Nemanich, Journal of Applied Physics 83, 2072, 1998). So these values are this method's, and aren't known to be a real contact's.", "properties": {}}, "notes": ["with one cell, the barrier is that of the arrangement found, and another search could give a different one", "the interface energy includes the added atoms' binding, against their own gas or crystal, so it can be negative", "every interface is clean and at 0 K; the search lets the outer 3 to 4 Å of each crystal mix, which for a reactive metal can take up most or all of the contact, as that may be only 11 Å thick", "the search is short and can miss the lowest arrangement, and the barriers have no image lowering or band bending", "the k-mesh is shifted to leave out the zone's centre, so states at a band's very edge aren't sampled; a negative barrier means that the Fermi level lies in the band, and its size is rough", "VASP supplied the band edges' small steps from the k-mesh to the true extrema, and the spin–orbit shift", "each face has one terminating atom for each of its outer atoms, and the search favoured arrangements that keep that layer on it under the contact"], "caution": "Some of these results are doubtful; see the notes after them.", "electron_barrier_eV": 4.77, "hole_barrier_eV": 0.52, "hse06_band_gap_eV": 5.3, "interface_energy_J_per_m2": -0.43, "interface_energy_with_no_reservoir_J_per_m2": -0.34, "values_are": "means over the cells", "cells_without_a_result": 0, "barrier_standard_error_eV": 0.14, "barrier_standard_error_is": "from the 0.14 eV by which such a contact's cells usually scatter", "chemical_potentials_against_the_elements_eV": {"C": 0.0, "Ru": -0.15, "Sb": -0.15}, "cells": [{"contact_face": "(100)", "contact_strains_percent": [-0.9, -1.1], "area_angstrom2": 49.4, "formula": "C198H18Ru16Sb20", "electron_barrier_eV": 4.77, "hole_barrier_eV": 0.52, "interface_energy_J_per_m2": -0.43, "k_mesh": [4, 4, 1], "largest_force_eV_per_angstrom": 0.308, "relaxation_settled": true, "thickest_mixed_layer_angstrom": 0.0, "contact_atoms": 36, "contact_atoms_over_3.6_angstrom_from_the_semiconductors": 36, "structure_from_the_learned_potential": {"lattice_angstrom": [[7.553, 0.0, 0.0], [-3.777, 6.541, 0.0], [-2.678, -0.941, 41.297]], "species": ["Sb", "Sb", "Ru", "Ru", "Ru", "Ru", "Sb", "Sb", "Sb", "Sb", "H", "H", "H", "H", "H", "H", "H", "H", "H", "C", "C", "C", "C", "C", "C", "C", "C", "C", "C", "C", "C", "C", "C", "C", "C", "C", "C", "C", "C", "C", "C", "C", "C", "C", "C", "C", "C", "C", "C", "C", "C", "C", "C", "C", "C", "C", "C", "C", "C", "C", "C", "C", "C", "C", "C", "C", "C", "C", "C", "C", "C", "C", "C", "C", "C", "C", "C", "C", "C", "C", "C", "C", "C", "C", "C", "C", "C", "C", "C", "C", "C", "C", "C", "C", "C", "C", "C", "C", "C", "C", "C", "C", "C", "C", "C", "C", "C", "C", "C", "C", "C", "C", "C", "C", "C", "C", "C", "C", "C", "C", "C", "C", "C", "C", "C", "C", "C", "C", "C", "C", "C", "C", "C", "C", "C", "C", "C", "C", "C", "C", "C", "C", "C", "C", "C", "C", "C", "C", "C", "C", "C", "C", "C", "C", "C", "C", "C", "C", "C", "C", "C", "C", "C", "C", "C", "C", "C", "C", "C", "C", "C", "C", "C", "C", "C", "C", "C", "C", "C", "C", "C", "C", "C", "C", "C", "C", "C", "C", "C", "C", "C", "C", "C", "C", "C", "C", "C", "C", "C", "C", "C", "C", "C", "C", "C", "C", "C", "C", "C", "C", "C", "C", "C", "C", "C", "C", "C", "H", "H", "H", "H", "H", "H", "H", "H", "H", "Sb", "Sb", "Sb", "Sb", "Ru", "Ru", "Ru", "Ru", "Sb", "Sb", "Sb", "Sb", "Ru", "Ru", "Ru", "Ru", "Sb", "Sb", "Sb", "Sb", "Ru", "Ru", "Ru", "Ru", "Sb", "Sb"], "cartesian_positions_angstrom": [[2.719, 4.542, -17.402], [4.543, 1.184, -17.239], [-2.724, 5.894, -16.177], [-0.796, 2.289, -16.142], [2.329, 2.296, -16.097], [0.541, 5.24, -16.046], [4.607, 3.47, -15.067], [2.64, 6.569, -14.874], [2.77, 0.227, -14.467], [0.722, 3.309, -14.277], [2.515, 4.361, -11.609], [3.776, 2.184, -11.602], [5.026, 4.358, -11.601], [-1.248, 2.184, -11.61], [0.003, 0.003, -11.603], [1.253, 6.548, -11.606], [1.261, 2.185, -11.594], [-0.006, 4.368, -11.598], [2.515, -0.001, -11.597], [2.52, 4.362, -10.508], [3.778, 2.182, -10.5], [-2.515, 4.366, -10.5], [-1.256, 2.184, -10.508], [0.006, 0.003, -10.503], [-0.002, 4.363, -10.5], [1.259, 2.182, -10.496], [1.256, 6.545, -10.505], [-1.26, 6.541, -10.497], [3.776, 5.091, -10.019], [5.037, 2.91, -10.018], [3.774, 0.728, -10.018], [0.002, 2.91, -10.016], [1.261, 5.088, -10.02], [2.519, 2.91, -10.018], [6.297, 0.727, -10.021], [1.263, 0.729, -10.014], [-1.256, 5.091, -10.014], [5.033, 2.907, -8.472], [3.777, 5.089, -8.473], [1.26, 5.089, -8.475], [3.775, 0.73, -8.473], [-0.002, 2.909, -8.471], [2.519, 2.907, -8.472], [1.258, 0.727, -8.471], [6.295, 0.727, -8.475], [-1.261, 5.088, -8.471], [2.518, 5.816, -7.959], [1.258, 3.635, -7.961], [3.776, 3.636, -7.961], [-1.261, 3.634, -7.959], [2.516, 1.454, -7.96], [-0.0, 5.816, -7.96], [5.036, 1.452, -7.961], [-0.001, 1.454, -7.959], [-2.519, 5.816, -7.956], [1.259, 3.634, -6.417], [2.519, 5.816, -6.415], [-1.26, 3.634, -6.417], [3.773, 3.634, -6.418], [2.516, 1.454, -6.418], [-0.006, 5.814, -6.418], [5.035, 1.456, -6.418], [-0.004, 1.456, -6.416], [-2.52, 5.81, -6.415], [1.257, 2.181, -5.905], [-1.264, 6.541, -5.903], [3.778, 6.543, -5.904], [5.031, -0.0, -5.91], [6.292, 2.183, -5.902], [3.776, 2.18, -5.902], [2.516, 4.361, -5.906], [-0.001, 4.36, -5.907], [5.034, 4.356, -5.904], [-0.003, -0.0, -4.366], [3.775, 2.179, -4.365], [5.034, 0.001, -4.372], [2.516, -0.0, -4.365], [1.257, 2.18, -4.369], [-1.26, 2.18, -4.365], [2.517, 4.363, -4.369], [-2.518, 4.36, -4.368], [-0.001, 4.361, -4.37], [5.033, 2.907, -3.855], [3.777, 5.086, -3.855], [6.291, 0.727, -3.854], [-0.001, 2.908, -3.856], [-1.259, 5.086, -3.856], [1.256, 0.727, -3.854], [2.516, 2.909, -3.857], [1.256, 5.089, -3.858], [3.776, 0.726, -3.855], [5.036, 2.907, -2.313], [3.777, 5.088, -2.313], [6.294, 0.727, -2.313], [0.0, 2.907, -2.313], [-1.259, 5.088, -2.313], [1.259, 0.727, -2.313], [2.518, 2.907, -2.313], [1.259, 5.088, -2.313], [3.777, 0.727, -2.313], [-1.259, 3.634, -1.799], [-2.518, 5.814, -1.799], [0.0, 1.454, -1.799], [1.259, 3.634, -1.799], [0.0, 5.814, -1.799], [2.518, 1.454, -1.799], [3.777, 3.634, -1.799], [2.518, 5.814, -1.799], [5.036, 1.454, -1.799], [-1.259, 3.634, -0.257], [-2.518, 5.814, -0.257], [0.0, 1.454, -0.257], [1.259, 3.634, -0.257], [0.0, 5.814, -0.257], [2.518, 1.454, -0.257], [3.777, 3.634, -0.257], [2.518, 5.814, -0.257], [5.036, 1.454, -0.257], [0.0, 4.361, 0.257], [-1.259, 6.541, 0.257], [1.259, 2.18, 0.257], [2.518, 4.361, 0.257], [1.259, 6.541, 0.257], [3.777, 2.18, 0.257], [5.036, 4.361, 0.257], [0.0, 0.0, 0.257], [-1.259, 2.18, 0.257], [0.0, 4.361, 1.799], [-1.259, 6.541, 1.799], [1.259, 2.18, 1.799], [2.518, 4.361, 1.799], [1.259, 6.541, 1.799], [3.777, 2.18, 1.799], [5.036, 4.361, 1.799], [0.0, 0.0, 1.799], [-1.259, 2.18, 1.799], [1.259, 5.088, 2.313], [3.777, 0.727, 2.313], [2.518, 2.907, 2.313], [3.777, 5.088, 2.313], [6.294, 0.727, 2.313], [5.036, 2.907, 2.313], [-1.259, 5.088, 2.313], [1.259, 0.727, 2.313], [0.0, 2.907, 2.313], [1.26, 5.09, 3.857], [3.776, 0.727, 3.857], [2.517, 2.907, 3.854], [3.777, 5.089, 3.854], [6.294, 0.726, 3.855], [5.036, 2.908, 3.852], [-1.258, 5.092, 3.857], [1.262, 0.73, 3.857], [0.004, 2.908, 3.854], [2.519, 5.815, 4.373], [-1.258, 3.634, 4.368], [3.776, 3.634, 4.37], [0.002, 5.815, 4.372], [2.52, 1.456, 4.37], [-0.001, 1.454, 4.369], [5.036, 1.456, 4.368], [-2.52, 5.817, 4.368], [1.262, 3.636, 4.371], [-1.256, 3.636, 5.905], [2.521, 1.455, 5.907], [-0.002, 1.456, 5.907], [-0.001, 5.815, 5.908], [2.52, 5.817, 5.91], [3.776, 3.636, 5.907], [-2.516, 5.814, 5.905], [5.036, 1.454, 5.906], [1.26, 3.634, 5.907], [-1.259, 2.184, 6.42], [-2.515, 4.359, 6.419], [0.004, 0.003, 6.422], [0.001, 4.359, 6.42], [3.78, 2.184, 6.421], [5.036, 0.001, 6.422], [2.518, 4.362, 6.419], [1.258, 2.179, 6.421], [2.517, 0.002, 6.423], [-1.259, 2.181, 7.965], [0.001, 4.362, 7.962], [5.034, 4.362, 7.964], [3.776, 2.184, 7.963], [5.036, 0.001, 7.964], [0.0, -0.001, 7.966], [2.52, 4.362, 7.962], [1.26, 2.182, 7.966], [-1.259, 6.543, 7.964], [3.777, 0.73, 8.477], [0.0, 2.908, 8.477], [1.26, 0.728, 8.477], [3.777, 5.088, 8.482], [1.26, 5.088, 8.475], [5.035, 2.908, 8.48], [6.294, 0.728, 8.481], [-1.258, 5.089, 8.475], [2.518, 2.908, 8.48], [1.261, 5.09, 10.017], [3.778, 0.73, 10.019], [1.258, 0.729, 10.023], [-0.003, 2.91, 10.024], [5.036, 2.911, 10.026], [3.776, 5.09, 10.025], [-1.257, 5.088, 10.019], [6.293, 0.731, 10.027], [2.52, 2.91, 10.024], [0.001, 5.818, 10.495], [5.033, 1.457, 10.512], [1.259, 3.636, 10.507], [-2.516, 5.815, 10.508], [-1.26, 3.638, 10.51], [2.518, 5.818, 10.513], [2.518, 1.455, 10.503], [-0.0, 1.457, 10.512], [3.777, 3.637, 10.512], [0.007, 5.819, 11.593], [5.037, 1.454, 11.613], [1.258, 3.631, 11.606], [-2.507, 5.807, 11.608], [-1.261, 3.643, 11.612], [2.517, 1.453, 11.602], [2.506, 5.817, 11.613], [-0.0, 1.465, 11.614], [3.781, 3.634, 11.613], [-0.123, 5.736, 14.31], [2.012, 2.494, 14.486], [3.673, 5.75, 14.888], [5.746, 2.465, 15.073], [1.471, 4.601, 16.061], [3.58, 1.08, 16.136], [-1.756, 4.918, 16.169], [0.406, 1.441, 16.206], [3.733, 3.54, 17.274], [5.74, 0.307, 17.398], [-0.02, 3.556, 17.904], [1.892, 0.264, 18.081], [2.185, 4.772, 19.101], [4.033, 1.559, 19.153], [-2.13, 4.401, 19.186], [-0.314, 1.294, 19.242], [0.023, 5.735, 20.338], [1.865, 2.457, 20.33], [5.667, 2.494, 21.048], [3.784, 5.709, 20.913], [1.648, 4.448, 22.079], [3.473, 1.26, 22.135], [-1.637, 4.886, 22.191], [0.314, 1.451, 22.195], [5.672, 0.293, 23.254], [3.763, 3.539, 23.396]]}, "structure_relaxed_in_r2scan": {"lattice_angstrom": [[7.553, 0.0, 0.0], [-3.777, 6.541, 0.0], [-2.689, -0.959, 41.834]], "species": ["Sb", "Sb", "Ru", "Ru", "Ru", "Ru", "Sb", "Sb", "Sb", "Sb", "H", "H", "H", "H", "H", "H", "H", "H", "H", "C", "C", "C", "C", "C", "C", "C", "C", "C", "C", "C", "C", "C", "C", "C", "C", "C", "C", "C", "C", "C", "C", "C", "C", "C", "C", "C", "C", "C", "C", "C", "C", "C", "C", "C", "C", "C", "C", "C", "C", "C", "C", "C", "C", "C", "C", "C", "C", "C", "C", "C", "C", "C", "C", "C", "C", "C", "C", "C", "C", "C", "C", "C", "C", "C", "C", "C", "C", "C", "C", "C", "C", "C", "C", "C", "C", "C", "C", "C", "C", "C", "C", "C", "C", "C", "C", "C", "C", "C", "C", "C", "C", "C", "C", "C", "C", "C", "C", "C", "C", "C", "C", "C", "C", "C", "C", "C", "C", "C", "C", "C", "C", "C", "C", "C", "C", "C", "C", "C", "C", "C", "C", "C", "C", "C", "C", "C", "C", "C", "C", "C", "C", "C", "C", "C", "C", "C", "C", "C", "C", "C", "C", "C", "C", "C", "C", "C", "C", "C", "C", "C", "C", "C", "C", "C", "C", "C", "C", "C", "C", "C", "C", "C", "C", "C", "C", "C", "C", "C", "C", "C", "C", "C", "C", "C", "C", "C", "C", "C", "C", "C", "C", "C", "C", "C", "C", "C", "C", "C", "C", "C", "C", "C", "C", "C", "C", "C", "C", "H", "H", "H", "H", "H", "H", "H", "H", "H", "Sb", "Sb", "Sb", "Sb", "Ru", "Ru", "Ru", "Ru", "Sb", "Sb", "Sb", "Sb", "Ru", "Ru", "Ru", "Ru", "Sb", "Sb", "Sb", "Sb", "Ru", "Ru", "Ru", "Ru", "Sb", "Sb"], "cartesian_positions_angstrom": [[2.73, 4.569, -17.735], [4.577, 1.211, -17.606], [-2.748, 5.883, -16.493], [-0.791, 2.35, -16.466], [2.344, 2.326, -16.418], [0.548, 5.25, -16.351], [4.591, 3.476, -15.465], [2.622, 6.623, -15.26], [2.761, 0.229, -14.786], [0.724, 3.303, -14.566], [2.513, 4.359, -11.617], [3.78, 2.178, -11.622], [5.04, 4.362, -11.621], [-1.252, 2.188, -11.621], [-0.002, 0.002, -11.618], [1.258, 6.54, -11.62], [1.26, 2.181, -11.612], [0.003, 4.361, -11.621], [2.522, -0.0, -11.614], [2.516, 4.359, -10.514], [3.778, 2.18, -10.519], [-2.515, 4.361, -10.518], [-1.255, 2.184, -10.518], [-0.001, 0.0, -10.515], [-0.001, 4.363, -10.52], [1.259, 2.181, -10.511], [1.259, 6.542, -10.518], [-1.256, 6.539, -10.512], [3.777, 5.086, -10.035], [5.035, 2.907, -10.034], [3.777, 0.727, -10.03], [0.003, 2.912, -10.028], [1.257, 5.088, -10.03], [2.52, 2.905, -10.028], [6.294, 0.73, -10.03], [1.261, 0.727, -10.034], [-1.258, 5.087, -10.028], [5.035, 2.914, -8.484], [3.778, 5.088, -8.486], [1.254, 5.089, -8.482], [3.778, 0.729, -8.483], [0.002, 2.912, -8.481], [2.517, 2.907, -8.48], [1.258, 0.729, -8.489], [6.294, 0.729, -8.48], [-1.258, 5.088, -8.481], [2.517, 5.814, -7.972], [1.261, 3.636, -7.962], [3.774, 3.636, -7.966], [-1.258, 3.635, -7.964], [2.517, 1.452, -7.969], [-0.001, 5.819, -7.961], [5.036, 1.46, -7.968], [0.002, 1.457, -7.97], [-2.518, 5.818, -7.97], [1.254, 3.636, -6.419], [2.516, 5.813, -6.429], [-1.262, 3.634, -6.423], [3.776, 3.638, -6.423], [2.517, 1.456, -6.427], [0.001, 5.813, -6.42], [5.035, 1.453, -6.426], [-0.002, 1.451, -6.428], [-2.52, 5.821, -6.43], [1.255, 2.179, -5.912], [-1.259, 6.542, -5.911], [3.773, 6.541, -5.91], [5.036, 0.0, -5.91], [6.294, 2.18, -5.913], [3.777, 2.183, -5.912], [2.516, 4.361, -5.911], [-0.005, 4.36, -5.904], [5.036, 4.368, -5.914], [-0.001, 0.002, -4.369], [3.778, 2.183, -4.37], [5.033, 0.002, -4.368], [2.517, 0.002, -4.37], [1.257, 2.181, -4.372], [-1.264, 2.18, -4.372], [2.517, 4.359, -4.37], [-2.522, 4.363, -4.374], [-0.004, 4.36, -4.362], [5.035, 2.911, -3.854], [3.774, 5.089, -3.854], [6.293, 0.728, -3.854], [-0.004, 2.904, -3.855], [-1.264, 5.089, -3.854], [1.258, 0.728, -3.852], [2.517, 2.905, -3.856], [1.259, 5.088, -3.856], [3.776, 0.731, -3.853], [5.036, 2.907, -2.313], [3.777, 5.088, -2.313], [6.294, 0.727, -2.313], [0.0, 2.907, -2.313], [-1.259, 5.088, -2.313], [1.259, 0.727, -2.313], [2.518, 2.907, -2.313], [1.259, 5.088, -2.313], [3.777, 0.727, -2.313], [-1.259, 3.634, -1.799], [-2.518, 5.814, -1.799], [0.0, 1.454, -1.799], [1.259, 3.634, -1.799], [0.0, 5.814, -1.799], [2.518, 1.454, -1.799], [3.777, 3.634, -1.799], [2.518, 5.814, -1.799], [5.036, 1.454, -1.799], [-1.259, 3.634, -0.257], [-2.518, 5.814, -0.257], [0.0, 1.454, -0.257], [1.259, 3.634, -0.257], [0.0, 5.814, -0.257], [2.518, 1.454, -0.257], [3.777, 3.634, -0.257], [2.518, 5.814, -0.257], [5.036, 1.454, -0.257], [0.0, 4.361, 0.257], [-1.259, 6.541, 0.257], [1.259, 2.18, 0.257], [2.518, 4.361, 0.257], [1.259, 6.541, 0.257], [3.777, 2.18, 0.257], [5.036, 4.361, 0.257], [0.0, 0.0, 0.257], [-1.259, 2.18, 0.257], [0.0, 4.361, 1.799], [-1.259, 6.541, 1.799], [1.259, 2.18, 1.799], [2.518, 4.361, 1.799], [1.259, 6.541, 1.799], [3.777, 2.18, 1.799], [5.036, 4.361, 1.799], [0.0, 0.0, 1.799], [-1.259, 2.18, 1.799], [1.259, 5.088, 2.313], [3.777, 0.727, 2.313], [2.518, 2.907, 2.313], [3.777, 5.088, 2.313], [6.294, 0.727, 2.313], [5.036, 2.907, 2.313], [-1.259, 5.088, 2.313], [1.259, 0.727, 2.313], [0.0, 2.907, 2.313], [1.257, 5.087, 3.855], [3.776, 0.728, 3.854], [2.516, 2.906, 3.854], [3.778, 5.088, 3.853], [6.294, 0.729, 3.853], [5.037, 2.907, 3.853], [-1.258, 5.086, 3.854], [1.258, 0.726, 3.853], [-0.002, 2.908, 3.854], [2.518, 5.815, 4.364], [-1.26, 3.633, 4.372], [3.777, 3.634, 4.365], [0.0, 5.815, 4.366], [2.517, 1.453, 4.366], [0.001, 1.453, 4.37], [5.035, 1.453, 4.367], [-2.517, 5.814, 4.368], [1.258, 3.633, 4.366], [-1.26, 3.634, 5.911], [2.516, 1.454, 5.907], [0.001, 1.454, 5.91], [0.002, 5.815, 5.907], [2.516, 5.813, 5.905], [3.778, 3.635, 5.906], [-2.519, 5.817, 5.909], [5.036, 1.455, 5.908], [1.261, 3.636, 5.906], [-1.257, 2.18, 6.426], [-2.518, 4.361, 6.422], [-0.004, 0.0, 6.423], [0.001, 4.359, 6.42], [3.776, 2.181, 6.42], [5.037, 0.001, 6.422], [2.52, 4.36, 6.421], [1.258, 2.183, 6.424], [2.519, -0.0, 6.422], [-1.259, 2.184, 7.968], [0.002, 4.36, 7.961], [5.036, 4.365, 7.964], [3.779, 2.184, 7.961], [5.038, 0.005, 7.962], [0.002, 0.001, 7.965], [2.518, 4.364, 7.963], [1.26, 2.185, 7.966], [-1.26, 6.545, 7.961], [3.778, 0.729, 8.472], [0.001, 2.909, 8.48], [1.26, 0.73, 8.474], [3.777, 5.09, 8.477], [1.259, 5.092, 8.472], [5.035, 2.911, 8.479], [6.297, 0.729, 8.478], [-1.256, 5.09, 8.471], [2.52, 2.91, 8.474], [1.261, 5.089, 10.018], [3.776, 0.728, 10.017], [1.261, 0.728, 10.023], [0.001, 2.908, 10.029], [5.035, 2.911, 10.028], [3.777, 5.089, 10.025], [-1.256, 5.089, 10.018], [6.293, 0.729, 10.027], [2.518, 2.906, 10.022], [0.002, 5.816, 10.504], [5.033, 1.456, 10.513], [1.261, 3.636, 10.513], [-2.515, 5.815, 10.512], [-1.258, 3.637, 10.515], [2.518, 5.815, 10.515], [2.519, 1.454, 10.516], [0.002, 1.453, 10.515], [3.774, 3.636, 10.514], [0.001, 5.818, 11.603], [5.03, 1.453, 11.616], [1.258, 3.636, 11.615], [-2.507, 5.817, 11.615], [-1.256, 3.64, 11.618], [2.515, 1.452, 11.617], [2.516, 5.815, 11.618], [0.003, 1.455, 11.618], [3.772, 3.633, 11.617], [-0.133, 5.738, 14.508], [1.961, 2.496, 14.674], [3.688, 5.713, 15.246], [5.699, 2.436, 15.394], [1.462, 4.615, 16.293], [3.561, 1.116, 16.339], [-1.696, 4.824, 16.389], [0.358, 1.449, 16.408], [3.736, 3.57, 17.551], [5.724, 0.304, 17.653], [-0.007, 3.584, 18.161], [1.921, 0.283, 18.251], [2.147, 4.793, 19.366], [4.047, 1.535, 19.353], [-2.138, 4.469, 19.411], [-0.255, 1.293, 19.428], [-0.016, 5.736, 20.571], [1.872, 2.462, 20.559], [5.64, 2.485, 21.216], [3.774, 5.729, 21.156], [1.695, 4.482, 22.34], [3.485, 1.262, 22.346], [-1.638, 4.843, 22.41], [0.279, 1.496, 22.403], [5.683, 0.318, 23.492], [3.798, 3.54, 23.606]]}}], "notes_on_the_results": {"notes": ["at hole barriers under 0.59 eV the Fermi level is inside r²SCAN's own valence band, whose holes may hold the barrier up", "the search could add or remove atoms at the chemical potentials given, as if from a reservoir, and the interface energy includes what that gained; had the two crystals been their only source, with pure elements left over, the same cells would give −0.34 J/m², or less if those elements reacted in turn"]}, "run_times": ["structure search with the learned potential PET-MAD (252 atoms): 1,710 s on 16 vCPUs (AMD EPYC).", "r²SCAN relaxation in our DFT code (252 atoms): 405 s on 16 vCPUs (Intel Xeon).", "r²SCAN single point in our DFT code (252 atoms): 1,044 s on 16 vCPUs (Intel Xeon)."]}